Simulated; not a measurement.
{"formula": "HfCuAu2", "space_group": "Pmmn", "property": "optical response and colour of a metal", "method": {"name": "r²SCAN", "program": "dft", "known_error": "In our tests on 21 metals, its reflectance near 633 nm missed the measured one by 4 percentage points in the median, but by 19 to 28 in copper, TiN and AuAl₂, and in an earlier test by 38 in VN."}, "notes": ["The spectrum is that of independent particles, without local fields or spin–orbit coupling. The free electrons' damping isn't calculated, but taken as 0.1 eV. The transitions between bands are smeared by 0.1 eV, and their lifetimes, which would smooth peaks and dips, are left out.", "A reflectance is a flat surface's at normal incidence, and the colour is that of its mirror reflection in daylight. They and ε are means over polarisations. The film is free-standing and has that mean ε, and the sunlight is AM1.5G. The sphere is far smaller than the wavelength, and a value for a range is a mean over photon energy.", "r²SCAN puts the filled d bands of Cu and Au too high, so any transitions from them begin too low, in a true metal by some tenths of an eV.", "The lowest plasmon is taken as the first energy at which ε₁ rises through zero with an ε₂ under 2, or under 5 if that zero is sharp. The strongest peak of energy loss can lie far higher. Over 8 eV ε₁ often grazes zero, so the plasmon can be many eV wide, and another zero could have counted. Its energy hasn't been tested against measurement."], "structure": {"origin_choice": 2, "cell": {"a": 4.698, "b": 6.001, "c": 4.753}, "sites": [["Hf", "2a", 0.25, 0.25, 0.1632], ["Cu", "2b", 0.25, 0.75, 0.1772], ["Au", "4e", 0.25, 0.5065, 0.6777]], "relaxed_in": "r²SCAN", "starting_structure": "a calculated one from the Open Quantum Materials Database"}, "values": {"unscreened_plasma_energy_of_free_electrons_eV": 5.05, "least_unscreened_plasma_energy_over_polarisations_eV": 4.33, "polarisation_of_plasmon_and_onset": "along b", "lowest_plasmon_eV": 12.2, "interband_onset_eV": null, "reflectance_percent": {"450 nm": 45, "550 nm": 51, "633 nm": 55, "650 nm": 56}, "permittivity_at_633_nm": {"ε1": -0.29, "ε2": 15}, "interband_ε2": {"0.5 eV": 66, "0.75 eV": 34, "1 eV": 24, "1.25 eV": 25, "1.5 eV": 19, "2 eV": 15, "3 eV": 12, "5 eV": 11}, "plasmonic_quality_−ε1/ε2_at_633_nm": 0.02, "colour_CIELAB": {"L*": 77, "a*": 1, "b*": 6, "C*": 6}, "sunlight_absorbed_by_an_opaque_piece_percent": 41, "daylight_through_a_10_nm_film_percent": 29, "width_of_hyperbolic_range_eV": 0.0, "absorption_of_a_small_sphere_in_water_um2_per_um3": {"400 to 700 nm": 19, "700 to 1350 nm": 5.5}, "mean_interband_ε2_from_800_to_2500_nm": 30}, "ground_state": {"method": "r²SCAN", "program": "dft", "energy_above_hull_meV_per_atom": 42, "magnetic_order": "none"}, "notes_on_the_results": {"notes": ["The free electrons' plasma energy is 5.05 eV (4.3 along a, 6.1 along b and 4.6 along c). The plasmon is given for light polarised along b, where the crystal conducts best. That polarisation's ε₁ first rises through zero at 2.79 eV, but with an ε₂ of 8.4 that is too damped to count as a plasmon. The lowest zero that is sharp, or has little loss, is the plasmon at 12.20 eV.", "For light polarised along b, the ε₂ of the transitions between bands is already over 1 at 0.3 eV, the lowest energy that is looked at, so no onset is given. A clear window, in which it stays under 1 just above the plasmon, is looked for only where the plasmon lies under 5 eV.", "At 633 nm, by axis, ε is 2.6 + 14i along a, −9.0 + 9.1i along b and 5.5 + 23i along c. Depending on the polarisation, it reflects 45% along a, 67% along b and 53% along c, a contrast of 22 points.", "The absorption of a small sphere of it in water has no strong, clear peak between 0.5 and 5 eV, but rises to 47 μm² per μm³ by 5 eV. The sphere's plasmon needs ε₁ near −3.5 and a small ε₂.", "From 1.02 eV to 3.69 eV, ε₁ is negative for one polarisation and positive for another, and that is the widest of several such stretches. But to count as hyperbolic it has to be larger in size than ε₂ in both, and no such range is 0.05 eV wide. Within that stretch it comes nearest at 1.70 eV, where ε is −3.7 + 14i along a, −16 + 12i along b and 7.5 + 21i along c."]}, "run_times": {"this_property": ["r²SCAN single point with independent-particle optics (8 atoms, 480 k-points, 240-point k-mesh for the optics, 137 bands, k·p interpolation between the k-points): 2.1 min on 4 vCPUs (AMD EPYC)."]}}